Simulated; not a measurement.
{"formula": "CuPaSn2S5", "space_group": "Cmc2_1", "property": "Bader charges", "method": {"name": "r²SCAN+rVV10, with Bader's analysis of the density", "program": "our DFT code", "known_error": "In our tests on over 100 crystals, our DFT code's and VASP's mean charges of an element differed by 0.01 e in the median, and by about 0.3 e at most, in perchlorates, where our DFT code's match a calculation with all the electrons."}, "notes": ["Sites are numbered by element in the order of the structure's list, and are given only where an element's atoms differ by 0.05 e or more.", "A Bader charge is not an oxidation state: in a salt it's usually smaller, and in an alloy it also counts how the atoms share the space.", "Our own script averages the atoms' charges, and gives any maximum of the density on a bond between two like atoms of a non-metal or metalloid to those atoms.", "The values leave out spin–orbit coupling.", "The remaining notes are on the crystal's structure and ground state.", "Few compounds of Pa have been made, so a missing competing phase is likelier than usual.", "r²SCAN+rVV10 puts Cu's and Ag's filled d levels too high, so such a compound's gap is typically 0.6 to 1.1 eV too narrow, and can close.", "With spin–orbit coupling a gap in r²SCAN+rVV10 is usually too narrow, so it needn't be nearer the real one than the gap without."], "values": {"mean_charges_e": {"Cu": 0.52, "Pa": 2.27, "Sn": 1.07, "S": -0.99}, "charges_of_unlike_sites_e": {"Sn1": 1.12, "Sn2": 1.03, "S1": -0.97, "S2": -1.01, "S3": -0.97, "S4": -1.02, "S5": -0.97}, "mean_basin_volumes_Å3": {"Cu": 13.5, "Pa": 18.4, "Sn": 23.9, "S": 26.3}}, "structure": {"cell": {"a": 3.973, "b": 17.651, "c": 12.042}, "sites": [["Cu", "4a", 0, 0.0703, 0], ["Pa", "4a", 0, 0.2961, 0.4274], ["Sn", "4a", 0, 0.3821, 0.8012], ["Sn", "4a", 0, 0.4131, 0.1702], ["S", "4a", 0, 0.0081, 0.1667], ["S", "4a", 0, 0.1446, 0.4452], ["S", "4a", 0, 0.1931, 0.0693], ["S", "4a", 0, 0.2254, 0.7826], ["S", "4a", 0, 0.4449, 0.401]], "relaxed_in": "r²SCAN+rVV10", "starting_structure": "a calculated one from the Alexandria database"}, "ground_state": {"method": "r²SCAN+rVV10", "program": "our DFT code", "energy_above_hull_meV_per_atom": 29, "magnetic_order": "none"}, "run_times": {"this_property": ["Our DFT code, r²SCAN+rVV10 single point with Bader charges (18 atoms, 120 k-points): 59 s on 16 vCPUs (Intel Xeon)."]}}